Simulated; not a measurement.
{"material": "anatase TiO₂ with 1 Ga for Ti and 1 interstitial Li in 16 formula units, in the lowest arrangement found, stress-free", "wanted": "its permittivity, soft modes and gap, as a capacitor's dielectric", "series": ["anatase TiO₂ with 1 M for Ti and 1 interstitial Li in 16 formula units, in the lowest arrangement found, stress-free: M changes", "anatase TiO₂ with 1 Ga for Ti in 16 formula units, made neutral, in the lowest arrangement found, stress-free: what makes it neutral changes", "anatase TiO₂ with n times 1 Ga for Ti and 1 interstitial Li, in the lowest arrangement found, stress-free: the share changes"], "method": "Plane-wave PAW DFT in VASP 6.6.1 (a patched build, r10), at 0 K and without spin, in a neutral periodic cell, Ti₁₅GaLiO₃₂. It has a cutoff of 600 eV, mostly the GW potentials, a correction for Pulay stress, and 4 k-points, moved a quarter of a step off Γ. The learned potential PET-MAD relaxed all 6 distinct arrangements of the added and missing atoms. It then searched for distortions from 190 shaken starts, and PBEsol relaxed its lowest 6 minima and went on from the lowest. The arrangements had two searches, of which the second and longer favoured symmetric ones, and replaced the first only if PBEsol put it 3 meV per formula unit lower. Each functional relaxed the atoms and the lattice itself, and went on downhill wherever a vibration at Γ was unstable, alone or with a strain, whose stiffness was taken from the learned potential. So only distortions with this cell's period were tried. Force constants are by central differences: along all 144 directions in PBEsol, and along the soft and polar ones (20 in r²SCAN+rVV10 and 26 in the LDA) in the others, with PBEsol's between the rest. Optical permittivities and Born charges are by perturbation theory, which VASP doesn't have for meta-GGAs. So each permittivity that is labelled r²SCAN+rVV10 has that functional's structure and forces, but PBEsol's optical part and Born charges on that structure. For fields of 1 MV/cm, the atoms are relaxed at fixed strain under the field's forces on their zero-field Born charges, with the symmetry that the field leaves. Gaps are on a finer mesh through Γ. A hybrid's is for the r²SCAN+rVV10 structure, as PBEsol's gap there plus the hybrid's change from it on a coarse mesh. The dielectric-dependent hybrid is PBE0 with its share of exact exchange set to 1 over PBEsol's mean optical permittivity there. In r²SCAN+rVV10 the force on an atom of Ga has a numerical ripple as it crosses the real-space grid. That was measured by sliding the whole crystal rigidly, at one k-point, and taken off the force constants, though some of it remains in the structure and in the values in a field. ", "definitions": "Permittivities are relative and at fixed strain, for one domain with classical ions at 0 K, and have no part from moving walls, hopping defects or carriers. a, b and c are the conventional axes of the ideal anatase structure, as this cell deforms them. Where it shears them, values along a, b and c are along the three perpendicular directions that lie nearest to them. A mean is a third of the trace. A numerical range is for every force constant being 0.1 eV/Å² stiffer or softer, and a permittivity is given as over a value where a direction that carries a dipole is too flat to resolve. The permittivity between two fields is the change in electric displacement over the change in field, each applied to the relaxed cell. An axis's soft mode is the lowest transverse vibration that gives at least a tenth of the ions' permittivity along it, or else the one that gives most. Where several give about a tenth, a slight change in the forces can change which that is. A negative frequency is an imaginary one. A polar distortion is one that allows a polarisation which the ions on their ideal sites wouldn't, and may be only a dopant's off-centring. Shifts are from the nearest ideal sites, less the anions' mean shift. Their polarisation has no part from the electrons, and includes that of the atoms that move around a dopant or vacancy, which isn't ferroelectricity. Space groups hold within 0.012 Å, and coordinations are Hoppe's effective ones. A cell's framework is the bonds of the cations on Ti's sites, up to 1.3 times each one's mean length. The cell counts as its phase while it keeps most of the ideal framework's bonds, gains few others, and keeps roughly its shape, so it may be tilted, distorted, or rebuilt around a dopant.", "known_errors": ["Against measurements, where the first method is judged by marks that were set beforehand. In these checks alone, a cell with any polar distortion counts as having a 1/ε of 0, since none of the measured crystals is ferroelectric.", "1/ε of rutile, anatase, SnO₂ and GeO₂ at room temperature, in r²SCAN+rVV10, PBEsol and the LDA: 7 values are off by a mean 27%, 31% and 21%, or with signs −23%, −31% and −19% (mark 20%). That misses.", "1/ε of rutile, titanates and BaZrO₃ under 50 K, in r²SCAN+rVV10, PBEsol and the LDA: 6 values are off by a mean 32%, 49% and 31%, or with signs −27%, −49% and −2.7% (mark 20%). That misses.", "1/ε between undoped oxides or their axes, in r²SCAN+rVV10, PBEsol and the LDA: 20 changes are off by 23%, 24% and 26% of their mean size (mark 50%); the sign is right in 20, 20 and 20 of 20 (mark 80%). That passes. Scored again afterwards, with each polar cell's own permittivity: 20 changes are off by 24%, 26% and 26% of their mean size; the sign is right in 20, 19 and 20 of 20.", "1/ε with doping or alloying, in rutile, perovskites and MgO, where Al in rutile has only a sign, in r²SCAN+rVV10, PBEsol and the LDA: 7 changes are off by 132%, 122% and 136% of their mean size (mark 50%); the sign is right in 8, 5 and 7 of 10 (mark 80%). That misses. Scored again afterwards, with each polar cell's own permittivity: 7 changes are off by 62%, 72% and 63% of their mean size; the sign is right in 8, 6 and 7 of 10.", "SrTiO₃'s permittivity between ±1 MV/cm at room temperature, from a fit that is probably extrapolated, and which of two directions in rutile a field lowers more, in r²SCAN+rVV10, PBEsol and the LDA: 1 value is off by 39%, 54% and 17%, or with signs 39%, 54% and 17% (mark 30%); the sign is right in 1, 1 and 1 of 1 (mark 100%). That misses.", "Undoped oxides' soft modes at room temperature, in r²SCAN+rVV10, PBEsol and the LDA: 11 values are off by a mean 17%, 27% and 15%, or with signs −14%, −27% and −9% (mark 15%). That misses.", "Undoped oxides' lattice constants at room temperature, in r²SCAN+rVV10, PBEsol and the LDA: 12 values are off by a mean 0.2%, 0.3% and 1.2%, or with signs −0.2%, −0.3% and −1.2% (mark 0.5%). That passes.", "Undoped oxides' optical permittivity, which for the first method is PBEsol's on its structure, in r²SCAN+rVV10, PBEsol and the LDA: 7 values are off by a mean 15%, 16% and 15%, or with signs 15%, 16% and 15% (mark 10%). That misses.", "Undoped oxides' gaps, mostly optical ones, in HSE06, the dielectric-dependent hybrid, r²SCAN+rVV10, PBEsol and the LDA: 18 values are off by a mean 8%, 6%, 29%, 42% and 40%, or with signs −2.6%, 3.0%, −29%, −42% and −40% (mark 10%); 11 changes are off by 38%, 20%, 38%, 48% and 43% of their mean size (mark 50%); the sign is right in 10, 11, 10, 9 and 10 of 11 (mark 80%). That passes.", "A ferroelectric cell's permittivity is that of one frozen domain. So a dopant or strain that makes it more polar can lower it here, and yet raise it at room temperature, by bringing the Curie point nearer. No such permittivity has a check against measurements.", "A finer k-mesh moved a soft mode's force constant by up to 0.1 eV/Å² in rutile, anatase and SrTiO₃, which is about 3% of a permittivity of 100, and 30% of one of 1,000. Equivalent axes can differ by as much. Four cases were repeated whole on finer meshes, which moved their gaps by under 1%.", "In the first 63 repeats in Quantum ESPRESSO, with other potentials, PBEsol's 1/ε differed by a median 3%. Soft crystals differed more: KTaO₃'s permittivity was about 330 here and 2,500 there, and BaO's 109 and 75.", "A doped cell is one arrangement, and not an average over them. So the arrangement, and the cell's shape, can decide the sign of a change, and of a trend with the share.", "The learned potential slightly favours polar forms. Of the first 135 cells that were searched again from another seed, two ended lower, by 1 and 4 meV per formula unit. "], "static_permittivity_along_a_b_c": {"r²SCAN+rVV10": [58.8, 58.8, 28.0], "PBEsol": [66.2, 66.2, 29.4], "LDA": [52.8, 52.8, 27.5]}, "mean_static_permittivity": {"r²SCAN+rVV10": 48.5, "PBEsol": 53.9, "LDA": 44.4}, "optical_permittivity_along_a_b_c": {"PBEsol on the r²SCAN+rVV10 structure": [6.62, 6.62, 6.07], "PBEsol": [6.61, 6.61, 6.07], "LDA": [6.64, 6.64, 6.07]}, "along b (the most polarisable axis in PBEsol)": {"static_permittivity's_numerical_range": {"r²SCAN+rVV10": [57.9, 59.8], "PBEsol": [64.8, 67.6], "LDA": [52.0, 53.6]}, "permittivity_between_fields_of_±1_MV_per_cm": {"r²SCAN+rVV10": 58.1, "PBEsol": 64.5, "LDA": 52.4}, "polarisation_gained_in_each_field_uC_per_cm2": {"r²SCAN+rVV10": [5.07, 5.03], "PBEsol": [5.67, 5.57], "LDA": [4.57, 4.54]}, "energy_stored_in_each_field_J_per_cm3": {"r²SCAN+rVV10": [2.53, 2.5], "PBEsol": [2.8, 2.75], "LDA": [2.28, 2.26]}}, "soft_mode_along_a_b_c_per_cm": {"r²SCAN+rVV10": [243, 243, 330], "PBEsol": [231, 231, 316], "LDA": [244, 244, 333]}, "its_share_of_the_ions'_permittivity": {"r²SCAN+rVV10": [0.25, 0.25, 0.27], "PBEsol": [0.18, 0.18, 0.24], "LDA": [0.27, 0.27, 0.21]}, "the_cell's_lowest_and_highest_optical_vibration_per_cm": {"PBEsol": [68, 802]}, "gap_eV": {"r²SCAN+rVV10": 2.52, "PBEsol": 2.13, "LDA": 2.1, "HSE06": 3.67, "dielectric-dependent hybrid": 3.53}, "dielectric-dependent_hybrid's_share_of_exact_exchange": 0.155, "space_group": {"r²SCAN+rVV10": "C2, barely polar", "PBEsol": "C2, barely polar", "LDA": "C2, barely polar"}, "a_b_c_A": {"r²SCAN+rVV10": [3.789, 3.789, 9.503], "PBEsol": [3.784, 3.784, 9.538], "LDA": [3.755, 3.755, 9.448]}, "angles_deg": {"r²SCAN+rVV10": [90.0, 90.0, 90.0], "PBEsol": [90.0, 90.0, 90.0], "LDA": [90.0, 90.0, 90.0]}, "volume_per_formula_unit_A3": {"r²SCAN+rVV10": 34.1, "PBEsol": 34.14, "LDA": 33.3}, "mean_polar_shift_of_Ti_along_a_b_c_A": {"r²SCAN+rVV10": [0.003, 0.003, 0.0], "PBEsol": [0.003, 0.003, 0.0], "LDA": [0.003, 0.003, 0.0]}, "polarisation_of_the_ions'_shifts_by_formal_charges_uC_per_cm2": {"r²SCAN+rVV10": 0.4, "PBEsol": 0.3, "LDA": 0.3}, "what_explains_them_in_r²SCAN+rVV10": {"by_element": {"Ti": {"mean_bond_A": 1.947, "shortest_bond_A": 1.865, "coordination": 6.0, "largest_shift_A": 0.07, "mean_PBEsol_born_charge_along_a_b_c_e": [6.43, 6.43, 5.61]}, "Ga": {"mean_bond_A": 1.967, "shortest_bond_A": 1.928, "coordination": 5.9, "largest_shift_A": 0.03, "mean_PBEsol_born_charge_along_a_b_c_e": [3.91, 3.91, 3.88]}, "O": {"largest_shift_A": 0.06, "mean_PBEsol_born_charge_along_a_b_c_e": [-3.17, -3.17, -2.78]}, "Li": {"mean_bond_A": 1.877, "shortest_bond_A": 1.869, "coordination": 4.0, "largest_shift_A": 0.02, "mean_PBEsol_born_charge_along_a_b_c_e": [0.97, 0.97, 1.05]}}, "framework's_bonds": {"ideal": 96, "lost": 0, "new": 0}, "valence_edge": {"over_the_mean_potential_at_the_oxygen_cores_eV": 122.32, "elements'_shares": {"O": 0.97}}, "conduction_edge": {"over_the_mean_potential_at_the_oxygen_cores_eV": 124.85, "elements'_shares": {"Ti": 0.98}}}, "changes": {"from": "anatase TiO₂, stress-free", "1000 over the mean static permittivity": {"r²SCAN+rVV10": -0.4, "PBEsol": -0.7, "LDA": 0.1, "methods_agree_on_the_sign": "too close to tell"}, "the permittivity between fields of ±1 MV/cm along the most polarisable axis": {"r²SCAN+rVV10": 0.8, "PBEsol": 1.9, "LDA": -0.7, "methods_agree_on_the_sign": "too close to tell"}, "the gap, in eV": {"r²SCAN+rVV10": -0.03, "PBEsol": -0.01, "LDA": -0.01, "HSE06": -0.02, "dielectric-dependent hybrid": 0.03, "methods_agree_on_the_sign": "no"}}, "r²SCAN+rVV10_structure": {"cell_A": [[7.578, 0.0, 0.002], [0.0, 7.578, -0.002], [0.003, -0.003, 9.503]], "fractional_positions": {"Ti": "0.9973 0.9975 0.0001; 0.2495 0.2516 0.5026; 0.9953 0.2573 0.2486; 0.2490 0.9990 0.7500; 0.9995 0.5022 0.0001; 0.2475 0.7473 0.4999; 0.2491 0.5008 0.7511; 0.5016 0.9995 0.9974; 0.7503 0.2501 0.5028; 0.5051 0.2551 0.2500; 0.7508 0.9991 0.7489; 0.5001 0.5003 0.9972; 0.7522 0.7495 0.4999; 0.5073 0.7453 0.2514; 0.7509 0.5009 0.7500", "Ga": "0.9970 0.7470 0.2500", "O": "0.0076 0.0026 0.2079; 0.2496 0.2497 0.7088; 0.9996 0.2528 0.4589; 0.2503 0.0012 0.9598; 0.2512 0.0003 0.5402; 0.9974 0.2507 0.0416; 0.2507 0.2417 0.2918; 0.0001 0.9995 0.7908; 0.0019 0.4980 0.2081; 0.2495 0.7501 0.7092; 0.0001 0.7478 0.4607; 0.2503 0.4987 0.9576; 0.2514 0.4993 0.5421; 0.9978 0.7501 0.0393; 0.2526 0.7576 0.2921; 0.0001 0.5005 0.7906; 0.4917 0.0007 0.2082; 0.7503 0.2499 0.7090; 0.5002 0.2525 0.4583; 0.7493 0.0014 0.9579; 0.7487 0.0003 0.5424; 0.5025 0.2502 0.0417; 0.7491 0.2475 0.2917; 0.4997 0.9996 0.7912; 0.4975 0.4991 0.2083; 0.7505 0.7501 0.7094; 0.5007 0.7474 0.4584; 0.7495 0.4988 0.9575; 0.7488 0.4995 0.5425; 0.5028 0.7496 0.0411; 0.7480 0.7519 0.2919; 0.4999 0.5003 0.7910", "Li": "0.2484 0.9984 0.2500"}}, "run_times": ["a search with the learned potential PET-MAD (49 atoms): 244 s on 16 vCPUs (AMD EPYC).", "a search with the learned potential PET-MAD (49 atoms): 281 s on 32 vCPUs (Intel Xeon).", "PBEsol relaxation in VASP, 7 runs (49 atoms): 268 to 385 s each on 32 vCPUs (AMD EPYC, Intel Xeon).", "PBEsol forces on displaced atoms in VASP, 7 runs (49 atoms): 1,511 to 2,450 s each on 32 vCPUs (AMD EPYC, Intel Xeon).", "r²SCAN+rVV10 relaxation in VASP, 2 runs (49 atoms): 932 to 1,967 s each on 32 vCPUs (AMD EPYC).", "PBEsol permittivity and Born charges by perturbation theory in VASP, 2 runs (49 atoms): 1,327 to 1,638 s each on 32 vCPUs (AMD EPYC).", "r²SCAN+rVV10 forces on displaced atoms in VASP, 5 runs (49 atoms): 1,152 to 1,577 s each on 32 vCPUs (AMD EPYC, Intel Xeon).", "r²SCAN+rVV10 forces on a crystal that slides across the grid in VASP (49 atoms): 3,294 s on 16 vCPUs (AMD EPYC).", "r²SCAN+rVV10 relaxation under constant forces in VASP, 2 runs (49 atoms): 985 to 1,253 s each on 32 vCPUs (AMD EPYC, Intel Xeon).", "r²SCAN+rVV10 levels on a fine mesh in VASP (49 atoms): 1,827 s on 32 vCPUs (AMD EPYC).", "PBEsol relaxation under constant forces in VASP, 2 runs (49 atoms): 324 to 756 s each on 32 vCPUs (AMD EPYC, Intel Xeon).", "PBEsol levels on a fine mesh in VASP, 2 runs (49 atoms): 723 to 1,096 s each on 32 vCPUs (AMD EPYC, Intel Xeon).", "LDA relaxation in VASP (49 atoms): 482 s on 32 vCPUs (AMD EPYC).", "LDA forces on displaced atoms in VASP, 6 runs (49 atoms): 257 to 1,348 s each on 32 vCPUs (AMD EPYC).", "LDA permittivity and Born charges by perturbation theory in VASP (49 atoms): 2,696 s on 32 vCPUs (AMD EPYC).", "LDA relaxation under constant forces in VASP, 2 runs (49 atoms): 268 to 277 s each on 32 vCPUs (AMD EPYC).", "LDA levels on a fine mesh in VASP (49 atoms): 1,024 s on 32 vCPUs (AMD EPYC).", "HSE06 single point in VASP (49 atoms): 1,990 s on 32 vCPUs (AMD EPYC).", "dielectric-dependent hybrid single point in VASP (49 atoms): 1,111 s on 32 vCPUs (Intel Xeon)."]}